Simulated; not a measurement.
{"material": "amorphous Sb₂₂Te₇₈", "nominal_atomic_percent": {"Sb": 22.0, "Te": 78.0}, "how_its_cells_were_made": "A learned potential (a NEP) cooled 6 melts of about 100 atoms (starting temperature 1200 K) at 0.7 to 6.3 K/ps, under 0.3 GPa, and another, PET-MAD, annealed them. VASP, in r²SCAN+rVV10 without spin, then relaxed each glass's atoms and volume at 0 K. The melts were cooled under a load, which was chosen to bring six trial glasses near their measured densities. So fast a quench leaves more disorder than a real glass has, and the composition may really crystallise or unmix.", "cell": "Number 4 of 6. One cell's values scatter about the glass's.", "atoms_in_the_cell": {"Sb": 22, "Te": 78}, "structure": {"method": "A learned potential's quench, last relaxed in r²SCAN+rVV10 by our DFT code.", "cubic_cell_side_angstrom": 15.241, "positions_angstrom": {"Sb": [[7.97, 9.85, 4.76], [10.72, 3.69, 2.93], [6.88, 1.17, 10.54], [6.21, 13.83, 0.98], [1.71, 5.11, 15.16], [14.43, 13.83, 5.42], [13.23, 11.68, 11.18], [2.98, 0.93, 0.25], [5.65, 7.97, 14.83], [0.99, 5.5, 4.17], [14.9, 2.94, 6.1], [7.29, 10.18, 8.85], [1.68, 9.67, 4.53], [11.37, 4.68, 9.52], [9.54, 10.16, 13.56], [2.61, 0.05, 11.58], [9.89, 12.35, 1.48], [8.67, 1.62, 3.47], [14.12, 2.42, 14.01], [0.64, 1.58, 2.46], [5.06, 7.09, 6.78], [9.84, 0.96, 14.79]], "Te": [[7.79, 0.64, 7.87], [13.89, 8.78, 5.95], [1.31, 13.92, 14.64], [13.05, 13.7, 9.2], [12.65, 13.28, 13.41], [5.58, 3.95, 6.75], [13.62, 6.49, 7.57], [7.7, 13.01, 3.21], [13.18, 6.88, 3.41], [9.79, 1.0, 10.92], [14.82, 4.09, 1.61], [15.14, 2.55, 10.25], [5.16, 12.88, 6.21], [1.18, 4.63, 8.58], [13.92, 5.25, 12.27], [13.3, 1.84, 8.2], [10.8, 0.91, 6.17], [1.33, 11.78, 2.45], [12.69, 6.86, 14.13], [7.86, 12.09, 6.63], [10.69, 7.89, 1.82], [15.13, 9.91, 8.33], [0.82, 11.84, 10.99], [12.25, 4.94, 5.75], [11.09, 11.46, 6.79], [1.97, 7.47, 2.22], [11.0, 3.5, 0.12], [10.17, 13.45, 9.32], [7.35, 5.72, 14.81], [8.59, 12.93, 14.26], [1.24, 11.71, 6.7], [1.67, 2.86, 13.21], [2.17, 7.06, 6.39], [8.95, 5.94, 3.19], [5.88, 0.29, 5.91], [10.78, 10.09, 4.31], [13.27, 0.69, 11.94], [0.07, 9.12, 12.81], [4.94, 0.01, 13.55], [12.16, 10.62, 14.71], [3.84, 4.14, 9.51], [13.92, 12.17, 3.21], [9.62, 3.76, 11.58], [10.92, 15.08, 1.91], [7.41, 1.61, 0.85], [5.32, 7.37, 3.88], [4.0, 4.1, 1.27], [8.26, 8.17, 7.09], [0.42, 7.23, 10.82], [8.35, 9.28, 0.84], [4.52, 11.38, 0.98], [1.9, 1.18, 6.39], [3.01, 3.45, 3.81], [14.65, 8.36, 1.49], [3.66, 12.13, 13.63], [0.93, 14.08, 9.29], [6.44, 9.67, 12.66], [4.05, 7.9, 10.04], [6.88, 3.95, 4.15], [7.25, 4.39, 9.03], [6.76, 7.63, 10.75], [14.3, 0.13, 0.52], [10.93, 7.45, 10.28], [2.37, 9.58, 14.3], [5.71, 4.31, 13.02], [10.14, 7.01, 12.87], [9.62, 4.5, 7.28], [3.96, 1.29, 9.38], [1.84, 14.33, 4.39], [10.03, 10.75, 10.11], [4.09, 13.38, 9.92], [4.42, 0.14, 2.67], [4.32, 9.73, 7.87], [4.56, 10.04, 4.12], [11.05, 13.66, 5.01], [3.85, 6.38, 13.07], [6.63, 13.6, 11.13], [13.55, 1.31, 4.18]]}}, "density": {"method": "The volume that VASP's r²SCAN+rVV10 gave after the learned potential's quench.", "known_error": "It was about 4% under the measured density in 32 chalcogenide glasses and films.", "g_per_cm3": 5.92}, "thermal_conductivity": {"method": "Calculated by the harmonic theory of Allen and Feldman, in r²SCAN+rVV10 without spin, by our plane-wave PAW DFT code. That relaxed the cell's atoms again at its volume, to 0.003 eV/Å, and found its force constants by perturbation theory, at 300 eV and Γ. They were interpolated to 4×4×4 wavevectors. The long-ranged forces of the Born charges are left out in this cell, where the filled and empty levels at that k-point, which may be a defect's, lie within 0.5 eV, and the levels there are smeared by 0.05 eV. A mode's diffusivity sums its couplings to the others by the heat flux, and we gave that sum's delta function a Gaussian's standard deviation of 0.25 meV, which is four spacings of the lower half of the modes. The modes have Bose–Einstein statistics, and the structure is frozen at every temperature. Anharmonicity, the long free paths of sound waves, any electrons' heat and a film's interfaces are left out.", "known_error": "It usually reads low, and it failed its check on changes. For about 35 chalcogenide glasses and films at room temperature, it gave a median of about 0.75 of the measured value, and 0.6 to 1.15 for eight in ten. Most bulk selenides read about 0.7, as did Ge₂Sb₂Te₅, the best-measured film, while one laboratory's films and two Te-rich glasses mostly read high. It followed the changes among bulk Ge–Ga–Se glasses, but among like tellurides it did worse than assuming none. Other temperatures are unchecked, and many such glasses soften or crystallise below 600 K.", "cautions": ["Some of these results are doubtful; see the notes after them."], "at_300_k_w_per_m_k": 0.167, "along_x_y_and_z_at_300_k_w_per_m_k": [0.176, 0.171, 0.154], "by_temperature_w_per_m_k": {"100 K": 0.158, "150 K": 0.163, "200 K": 0.166, "250 K": 0.167, "300 K": 0.167, "400 K": 0.168, "500 K": 0.168, "600 K": 0.168}, "notes_on_the_results": {"cautions": ["In this cell, some interpolated modes away from Γ are imaginary, and are left out."]}}, "notes_on_the_results": {"remarks": ["3 of the 6 melts showed Bragg peaks at first, and ended amorphous only when cooled again, faster."]}, "run_times": ["r²SCAN+rVV10 relaxation, perturbation theory and Allen–Feldman sums in our DFT code (100 atoms): 3,973 s on 16 vCPUs (AMD EPYC)."]}